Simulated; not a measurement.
{"formula": "Sc3Hf2", "space_group": "C2/c", "property": "electric field gradients and quadrupole couplings", "method": {"name": "r²SCAN", "program": "dft", "known_error": "In our tests on 74 crystals, none a known magnet or with a U, 83 quadrupole couplings lay typically 10% from the measured ones, but small ones can be far off, and in four salts with nearly degenerate d orbitals Fe's Mössbauer splittings were mostly 1.6 to 3 times too large."}, "notes": ["The gradients are for atoms at rest. Vzz is the tensor's principal value of largest size. A coupling is the size of eQVzz/h, for the isotope's tabulated quadrupole moment Q (Stone, IAEA, INDC(NDS)-0833, 2021). A site's number counts its element's sites in the structure's order.", "Spin–orbit coupling is left out, which can move the gradients at and beside Hf. In our tests it moved some heavy elements' by next to nothing, and Bi's in Bi₂Se₃ by over half.", "The gradients are those of the magnetic state, whose order, uneven filling of the orbitals or slight distortion can give a site a gradient or an asymmetry that the structure's symmetry forbids. Where it makes a site's atoms differ, the largest is given. An NQR line leaves out the hyperfine field of that order, which would split it."], "caution": "Some of these results are doubtful; see the notes after them.", "values": {"sites": {"Sc1": {"Vzz_1e21_V_per_m2": 3.01, "asymmetry": 0.64, "Vzz_axis": "along a", "isotope": "45Sc", "quadrupole_coupling_size_MHz": 16.0, "highest_NQR_line_MHz": 3.28}, "Sc2": {"Vzz_1e21_V_per_m2": 2.21, "asymmetry": 0.18, "Vzz_axis": "at 42° to its shortest bond (to Hf)", "isotope": "45Sc", "quadrupole_coupling_size_MHz": 11.7, "highest_NQR_line_MHz": 2.51}, "Hf": {"Vzz_1e21_V_per_m2": 12.2, "asymmetry": 0.43, "isotope": "177Hf", "quadrupole_coupling_size_MHz": 994, "highest_NQR_line_MHz": 209}}}, "structure": {"cell": {"a": 10.625, "b": 5.68, "c": 8.279, "beta": 110.26}, "sites": [["Sc", "4e", 0, 0.1656, 0.25], ["Sc", "8f", 0.1966, 0.1658, 0.6503], ["Hf", "8f", 0.0991, 0.3342, 0.948]], "relaxed_in": "r²SCAN", "starting_structure": "a calculated one from the Alexandria database"}, "ground_state": {"method": "r²SCAN", "program": "dft", "energy_above_hull_meV_per_atom": 41, "magnetic_order": "ferromagnetic", "kind_of_order_is_decided_in_this_method": false}, "notes_on_the_results": {"notes": ["At Hf, a coarser mesh of k-points may change the gradient by up to a quarter, or by 0.04 × 10²¹ V/m² where it is small.", "The remaining notes are on the crystal's structure and ground state.", "The magnetic order is undecided, since the lowest states are too close to rank with confidence. DFT often gives a metal weak moments that the real one lacks, so this one's may not be real.", "The moments vanish in a run with spin–orbit coupling, so the magnetic order that is given may exist only without it."]}, "run_times": {"this_property": ["r²SCAN single point with electric field gradients, 2 runs (10 atoms, spin-polarised): 76 s (810 k-points) and 5.5 min (1,800 k-points) on 16 vCPUs."]}}